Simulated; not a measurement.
{"formula": "Ag3CrF7", "space_group": "Cm", "property": "surface energy and work function", "of": {"face": "(1 1 0)", "terminations": ["F, with Ag at 0.43 Å beneath it as cut", "AgF, with F at 0.77 Å, Ag at 1.24 Å and F at 1.80 Å beneath it as cut"]}, "method": {"name": "r²SCAN on a slab", "program": "dft", "known_error": "In our r²SCAN tests on four faces of Fe and Ni, work functions were 0.25 to 1.0 eV too low, and Fe's mean surface energy matched measurement; other magnets' are untested."}, "notes": ["The slab was started in the crystal's magnetic order, and no other was tried at the face.", "The surface stress is rough: in our test on one face of a metal, it went from 0.8 to 1.9 N/m with the mesh and the thickness.", "The moments are sizes, for each element's outermost atoms, however deep those lie. Each is within a sphere whose radius is about 0.4 of its atom's shortest bond, so a change in that bond at the face changes the value by that alone.", "The cut breaks 13.5 Ag–F (2.14 to 2.54 Å) bonds per nm², besides 6.8 Ag–F (2.75 to 2.81 Å) contacts, for the two new faces together.", "The slab's two sides differ, so its energy and stress are their means, and any pair of numbers is in the order of the terminations.", "The slab's atoms weren't shaken in DFT, so any distortion that orders the orbitals at the face may have been missed. In our tests with a U on six faces whose ions have a choice of orbitals, shaking lowered two surface energies, by 12 and 23%.", "The slab is bare and stoichiometric. A learned potential (PET-OMat) chose its cut and starting positions, from which r²SCAN relaxed it, with its middle held. A reconstruction may have been missed, and no other thickness was tried.", "The remaining notes are on the crystal's structure and ground state.", "Without a U, r²SCAN can turn an insulating oxide or halide with moments into a metal.", "r²SCAN can give a metal moments that are too large, or that the real one lacks, and can choose the wrong order."], "caution": "Some of these results are doubtful; see the notes after them.", "structure": {"cell": {"a": 8.043, "b": 7.359, "c": 5.89, "beta": 121.73}, "sites": [["Ag", "2a", 0, 0, 0], ["Ag", "4b", -0.0002, 0.245, 0.5836], ["Cr", "2a", 0.4995, 0, 0.0771], ["F", "2a", 0.3556, 0, 0.2458], ["F", "2a", 0.6184, 0, 0.8703], ["F", "2a", 0.9945, 0, 0.3836], ["F", "4b", 0.1574, 0.317, 0.3076], ["F", "4b", 0.3405, 0.1897, 0.8473]], "relaxed_in": "r²SCAN", "starting_structure": "a calculated one from the Alexandria database", "slab": {"atoms": 33, "thickness_A": 15.0, "surface_cell": {"a": 5.45, "b": 6.28, "gamma": 59.8}}}, "values": {"mean_surface_energy_J_per_m2": 0.36, "work_function_eV": [6.52, 7.28], "mean_tensile_surface_stress_averaged_over_directions_N_per_m": 0.0, "outer_atoms_move_out_from_slab_middle_A": [{"F": -0.13}, {"Ag": -0.34, "F": 0.57}], "moment_within_spheres_of_topmost_atoms_μB": [{"Cr": 1.95}, {"Cr": 2.05}], "their_moment_within_spheres_in_the_crystal_μB": [{"Cr": 2.15}, {"Cr": 2.15}]}, "ground_state": {"method": "r²SCAN", "program": "dft", "energy_above_hull_meV_per_atom": 25, "magnetic_order": "ferromagnetic"}, "notes_on_the_results": {"notes": ["Relaxing moves Ag atoms by up to 1.6 Å, so the values are of a face that has rearranged, and may no longer end as it was cut.", "The atoms of so soft a crystal can stay where the learned potential left them, with forces under the limit, so the outer atoms' moves are unsure.", "In r²SCAN+U (U = 1 eV on Cr) the crystal is a metal. Here it's relaxed and cut without the U, which our slabs keep only for closed shells, or for magnets with a clear gap. The slab's d or f electrons may still have settled in other orbitals than the crystal's, which isn't checked directly.", "Another cut of this face gives 0.43 J/m², as the mean of its two sides.", "The remaining notes are on the crystal's structure and ground state.", "The crystal lies 25 meV per atom above another structure of this formula, one built by analogy with a form of Ag₂NiCrF₇, in space group Cmmm.", "The ground state's Fermi level lies about 0.2 eV below a gap of about 1.7 eV, with 1 hole between them for every 11 atoms."]}, "run_times": {"this_property": ["The learned potential PET-OMat, first guess at the structure, which DFT may not use (11 atoms): 11 s on 4 vCPUs (AMD EPYC).", "The learned potential PET-OMat, screening and relaxations of candidate slabs, 3 runs (at most 96 atoms): from 2.0 min (1 face) to 5.1 min (13 faces) on 16 vCPUs, summing to 9.7 min.", "r²SCAN relaxation in a fixed cell, 6 runs (spin-polarised, cell with vacuum): from 3.5 min (33 atoms, 42 k-points, 9 steps) to 11 min (88 atoms, 20 k-points, 7 steps) on 16 vCPUs, summing to 39 min.", "r²SCAN single point, 11 runs (spin-polarised): from 69 s (11 atoms, 1,300 k-points) to 9.6 min (22 atoms, 728 k-points) on 16 vCPUs, summing to 46 min.", "Together these used 25 vCPU-hours.", "These runs were for 6 cuts of its faces together."]}}